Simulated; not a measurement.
{"formula": "Sr8P5", "space_group": "C2/m", "property": "magnetic ground state among collinear orders", "method": {"name": "r²SCAN+rVV10", "program": "dft", "known_error": "On metals with no moment on V to Ni or in an f shell in our tests, it told rightly whether a magnet has a net moment or is an antiferromagnet in 4 of 7, gave moments to 7 of 18 that have no magnetic order, and made weak magnets' moments several times too large. Its competing phases and elements may have used any of our builds. Put on one zero, their energies agreed within 0.13 meV per atom in nine of ten, but about one magnetic run in fifty ended in another state."}, "notes": ["The polarisation is averaged over about 0.1 eV."], "caution": "Some of these results are doubtful; see the notes after them.", "structure": {"cell": {"a": 14.077, "b": 8.984, "c": 10.202, "beta": 130.96}, "sites": [["Sr", "4i", 0.0062, 0, 0.7009], ["Sr", "4i", 0.4625, 0, 0.6605], ["Sr", "8j", 0.2225, 0.2168, 0.1632], ["P", "2a", 0, 0, 0], ["P", "4h", 0, 0.2577, 0.5], ["P", "4i", 0.2905, 0, 0.9971]], "relaxed_in": "r²SCAN+rVV10", "starting_structure": "a calculated one from the Alexandria database"}, "values": {"magnetic_order": "ferromagnetic", "kind_of_order_is_decided_in_this_method": false, "net_moment_μB_per_formula_unit": 0.85, "magnetisation_T": 0.02, "spin_polarisation_at_fermi_level_percent": 59, "list_of_orders": [{"order": "parallel spins", "energy_meV_per_magnetic_atom": 0}, {"order": "no moments", "energy_meV_per_magnetic_atom": 5.3}]}, "ground_state": {"method": "r²SCAN+rVV10", "program": "dft", "energy_above_hull_meV_per_atom": 117}, "notes_on_the_results": {"notes": ["By their coarse meshes of k-points, the list's energies can be several meV off.", "The magnetic order is undecided, since no order with opposed spins was tried. The values are for parallel spins. The moment lies between the atoms. DFT often gives a metal weak moments that the real one lacks, so this one's may not be real.", "This is the lowest state found from two collinear starts. The list's distances and energies, per magnetic atom, are from rougher runs with fewer k-points, on the structure relaxed from parallel spins. With the two compared states relaxed and with the full k-points, the best other state lies 5.5 meV per magnetic atom higher. Most of the moment lies outside the spheres of the atoms that count as magnetic, so these energies aren't couplings between those atoms' spins. The atoms that count as magnetic here are half of the Sr and all of the P."]}}